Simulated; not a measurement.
{"fragment": "BCl3", "formula": "BCl3", "face": "Rh(111)", "about": "Part of a network of reactions for the thermal atomic layer deposition of Rh on itself. The slab was cut from the crystal at rev-vdW-DF2's lattice (a = 3.811 Å), and is 6.6 Å thick, with its lowest 50% of atoms held. In rev-vdW-DF2's tests of this slab with Cl, CO and an adatom, a finer k-mesh than the energies' moved an energy of adsorption by up to 0.01 eV (0.6%), a wider cell (where the site was the same) by 0.04 eV (2.1%), and more held layers by 0.06 eV (3.0%), where the percentages are of those energies' mean size. The clean slab has no moment in rev-vdW-DF2, but r²SCAN+rVV10 has a magnetic state that is 3 meV an atom lower, which isn't used.", "method": "Plane-wave PAW DFT. rev-vdW-DF2 made the structures and vibrations, from starts that learned potentials proposed, and r²SCAN+rVV10, optB88-vdW and RPBE are single points on those structures. optB88-vdW is close kin to rev-vdW-DF2, so their agreement shows little, and RPBE has no dispersion, so it binds large fragments too weakly. A star marks what is adsorbed. Each fragment is alone in its cell on a clean face, where a film that grows is crowded and rough. Energies are electronic, with no zero-point energy unless they say so. The slab is Rh64, with its lowest 32 atoms held, in a cell of 1.01 nm² by 22.5 Å, with a dipole correction. Its k-mesh is 2×2 shifted for structures and 3×3 shifted for energies, which are extrapolated from a Gaussian smearing of 0.2 eV. Each energy had a search for lower electronic states. rev-vdW-DF2's also tested for a magnet, and the other methods have spin only where it found one. Free molecules and solids were relaxed in rev-vdW-DF2 too, in cells and meshes of their own, and each method has one cutoff for them and the slab. Atoms count as bonded within 1.22 times the sum of their covalent radii plus 0.1 Å, and hollows of different stacking aren't told apart. Wavenumbers are with the slab held still, so by the reduced mass the stretch of a bond to one of its atoms is too low, by up to about half where that atom is much the lighter.", "search": "The learned potential PET-MAD relaxed 112 starts, which were made by docking it at random sites. It then tried 64 changes to the lowest. Another learned potential relaxed 144 more starts. DFT relaxed 5 of the proposed structures.", "known_errors": ["Against 9 binding energies of H, O and small molecules on Ru, Rh and Ir, derived from measurements, the mean absolute error was 0.33 eV (29% of the mean size) in rev-vdW-DF2, 0.49 (43%) in r²SCAN+rVV10, 0.33 (29%) in optB88-vdW and 0.29 (25%) in RPBE. In rev-vdW-DF2, all of them were too strong. RPBE's error is mostly that of NH₃ and two alkanes, which it binds too weakly or not at all. In rev-vdW-DF2, 7 differences between them of over 0.2 eV (0.61 on average) were 25% off, and 100% had the right sign. So rev-vdW-DF2 missed our pass mark (0.2 eV and 25%, with differences under 50% off and 85% right in sign). Trends between faces are barely tested. No measured case had a halogen, a precursor or a large ligand, or was on Mo or a compound.", "A random 75 early fragments were searched again, about three times as hard and from another seed. In rev-vdW-DF2 that found a state over 0.1 eV lower (3% of a mean formation energy) in 6 of them, by at most 0.8 eV. The larger ones among them had had about 50 to 65 starts on PET-MAD, where later ones have 112."], "first_starts_that_became_something_else_on_PET-MAD": {"BCl2* + Cl*": 6, "BCl* + 2 Cl*": 1}, "adsorption_energy_eV": {"reaction": "BCl3(g) → BCl3*", "rev-vdW-DF2": -1.41, "r²SCAN+rVV10": -1.76, "optB88-vdW": -1.41, "RPBE": -0.04, "range": "1.72 eV, 149% of their mean size (0.35 eV without RPBE)", "signs": "agree"}, "formation_energy_eV": {"reaction": "3 HCl(g) + BH3(g) → BCl3* + 3 H2(g)", "rev-vdW-DF2": -3.82, "r²SCAN+rVV10": -4.18, "optB88-vdW": -3.83, "RPBE": -2.17, "range": "2.01 eV, 57% of their mean size (0.36 eV without RPBE)", "signs": "agree"}, "desorption": {"about": "Whole, by detailed balance with an ideal gas, assuming that every collision sticks with no barrier, on 15 sites a nm². It may react sooner. The adsorbate's atoms vibrate harmonically on a rigid slab, with imaginary modes and those under 50 cm⁻¹ raised to that, which understates the entropy of what is loosely bound.", "°C": [200, 300, 400], "rev-vdW-DF2_zero_point_change_on_adsorbing_eV": -0.01, "free_energy_of_adsorption_at_10_Pa_eV": {"rev-vdW-DF2": [-0.18, 0.06, 0.3], "r²SCAN+rVV10": [-0.54, -0.3, -0.05], "optB88-vdW": [-0.18, 0.06, 0.3]}, "log10_rate_constant_per_s": {"rev-vdW-DF2": [1.9, 4.4, 6.1], "r²SCAN+rVV10": [-1.9, 1.2, 3.4], "optB88-vdW": [1.9, 4.4, 6.1], "range": [3.8, 3.2, 2.7]}, "unbound_at_this_structure_or_too_weakly_bound_for_a_rate_in": ["RPBE"]}, "in_rev-vdW-DF2": {"bonded": "Cl to 1 Rh (×3); B to 1 Rh", "bonds_to_the_slab_Å": {"Cl1–Rh(s)": [2.56], "B2–Rh(s)": [2.04], "Cl3–Rh(s)": [2.56], "Cl4–Rh(s)": [2.56]}, "own_bonds_Å": {"Cl1–B2": 1.89, "B2–Cl3": 1.89, "B2–Cl4": 1.89}, "bader_charge_e": -0.26, "bader_charges_e": {"Cl1": -0.56, "B2": 1.42, "Cl3": -0.56, "Cl4": -0.56}, "work_function_eV": {"clean": 5.43, "with_it": 5.28}, "d_band_centre_of_the_bonded_atoms_when_clean_eV": -1.77, "largest_move_of_a_slab_atom_Å": 0.1, "wavenumbers_cm-1": "56 60 60 136 138 167 205 206 318 578 580 589", "poses_and_their_eV_above_it_on_the_structures_mesh": [["Cl to 1 Rh (×3); B to 1 Rh", 0.0], ["Cl to 1 Rh (×2); B to 1 Rh", 0.06], ["Cl to 1 Rh (×3); B to 3 Rh", 0.11]], "structure_Å": "Cl1 0.00 0.00 2.51; B2 1.81 0.02 1.97; Cl3 2.69 1.60 2.51; Cl4 2.74 -1.53 2.51; Rh(s) -0.86 0.02 0.10; Rh(s) 1.82 0.02 -0.06; Rh(s) 3.16 2.33 0.10; Rh(s) 3.15 -2.31 0.10"}, "run_times": ["a search for a fragment's poses with the learned potential PET-MAD (68 atoms): 284 s on 16 vCPUs (AMD EPYC).", "relaxations with a learned potential, and not DFT (68 atoms): 11 s on one shared H100.", "rev-vdW-DF2 relaxation of a slab, 6 runs (64 to 68 atoms): 27 to 170 s each on 16 vCPUs (AMD EPYC, Intel Xeon).", "rev-vdW-DF2 single point on a slab, with a search for lower electronic states, 4 runs (64 to 68 atoms): 21 to 378 s each on 16 vCPUs (AMD EPYC, Intel Xeon).", "r²SCAN+rVV10 single point on a slab, with a search for lower electronic states, 2 runs (64 to 68 atoms): 103 to 120 s each on 16 vCPUs (AMD EPYC).", "optB88-vdW single point on a slab, with a search for lower electronic states, 2 runs (64 to 68 atoms): 43 to 49 s each on 16 vCPUs (AMD EPYC).", "RPBE single point on a slab, with a search for lower electronic states, 2 runs (64 to 68 atoms): 26 to 85 s each on 16 vCPUs (AMD EPYC, Intel Xeon).", "rev-vdW-DF2 force constants of an adsorbate by finite differences in the DFT code (68 atoms): 437 s on 16 vCPUs (AMD EPYC)."]}